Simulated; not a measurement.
{"formula": "LaAuBi", "space_group": "R-3m", "property": "electric field gradients and quadrupole couplings", "method": {"name": "r²SCAN+rVV10", "program": "dft", "known_error": "These runs use's own PAW data, which differ from the ground state's."}, "notes": ["Spin–orbit coupling is left out, which can move the gradients at and beside Au and Bi. In our tests it moved some heavy elements' by next to nothing, and Bi's in Bi₂Se₃ by over half."], "caution": "Some of these results are doubtful; see the notes after them.", "values": {"sites": {"La": {"Vzz_1e21_V_per_m2": -0.07, "asymmetry": 0.0, "isotope": "139La", "quadrupole_coupling_size_MHz": 0.347, "highest_NQR_line_MHz": 0.074}, "Au": {"Vzz_1e21_V_per_m2": -2.15, "asymmetry": 0.0, "isotope": "197Au", "quadrupole_coupling_size_MHz": 28.4, "highest_NQR_line_MHz": 14.2}, "Bi1": {"Vzz_1e21_V_per_m2": -44.4, "asymmetry": 0.0, "Vzz_axis": "along c", "isotope": "209Bi", "quadrupole_coupling_size_MHz": 453, "highest_NQR_line_MHz": 75.4}, "Bi2": {"Vzz_1e21_V_per_m2": 66.2, "asymmetry": 0.0, "Vzz_axis": "along c (towards a neighbouring Au)", "isotope": "209Bi", "quadrupole_coupling_size_MHz": 675, "highest_NQR_line_MHz": 113}}}, "structure": {"cell": {"a": 4.936, "c": 24.678}, "sites": [["La", "6c", 0, 0, 0.2419], ["Au", "6c", 0, 0, 0.3757], ["Bi", "3a", 0, 0, 0], ["Bi", "3b", 0, 0, 0.5]], "relaxed_in": "r²SCAN+rVV10", "starting_structure": "a calculated one from the Alexandria database"}, "ground_state": {"method": "r²SCAN+rVV10", "program": "dft", "energy_above_hull_meV_per_atom": 59, "magnetic_order": "none"}, "notes_on_the_results": {"notes": ["The gradients are for atoms at rest. Vzz is the tensor's principal value of largest size. A coupling is the size of eQVzz/h, for the isotope's tabulated quadrupole moment Q (Stone, IAEA, INDC(NDS)-0833, 2021, and for Bi arXiv:2503.19488). A site's number counts its element's sites in the structure's order.", "By Löwdin's projections in the DFT code, Bi1's p orbital along the axis of Vzz holds 1.32 electrons, and the two across it 1.17 each on average; Bi2's p orbital along the axis of Vzz holds 1.13 electrons, and the two across it 1.35 each on average. These counts move charge from anions to cations, so they compare only between sites with like neighbours, and to about 0.03 electron. In our tests such counts followed large changes of a gradient, but not always those of about 10%.", "The gradient at Au is less sure than the known error says. Those of linear gold(I) were 11 to 38% too small, and those of square-planar gold(III) up to 1.9 mm/s off, most of all where the measured one is near zero.", "At La and Au, a coarser mesh of k-points may change the gradient by up to a quarter, or by 0.04 × 10²¹ V/m² where it is small.", "The remaining notes are on the crystal's structure and ground state.", "Another structure of this formula, one built by analogy with a form of LaAuSb, in space group P6_3/mmc, lies 29 meV per atom below the crystal."]}, "run_times": {"this_property": ["r²SCAN+rVV10 single point with electric field gradients (6 atoms, 2,704 k-points): 58 s on 4 vCPUs (Intel Xeon).", "r²SCAN+rVV10 single point with electric field gradients on a coarser k-mesh as a check (6 atoms, 1,323 k-points): 49 s on 4 vCPUs (Intel Xeon).", "r²SCAN+rVV10 single point (6 atoms, 500 k-points): 22 s on 4 vCPUs (AMD EPYC).", "Together these used 8.6 vCPU-minutes."]}}